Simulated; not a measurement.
{"formula": "Bi2MgO4", "space_group": "C2/m", "property": "point defect", "of": {"defect": "Li on Mg's site"}, "method": {"name": "r²SCAN supercell at one k-point, searched from several starting structures in PBEsol, relaxed in VASP, given its energies by single points in our DFT code, corrected for its size, and set against HSE06's band edges", "program": "VASP 6.6.1 for the supercells' structures, with our DFT code for their energies, our DFT code for the band edges and the permittivity, and pydefect 0.10.1 for the correction", "known_error": "Twenty-four acceptors' levels were 0.26 eV from measured ones on average, and mostly too deep, and localised holes were up to 0.8 eV too deep; formation energies were 0.5 eV off for Schottky and Frenkel pairs, nearly all in halides, and a like calculation of neutral oxygen vacancies was 0.8 eV off. All those tests but the oxygen vacancies' had VASP's energies for the supercells, and not our DFT code's. The cells weren't relaxed again in our DFT code, which would usually change the energies only slightly."}, "notes": ["Charges from +1 to −1 were calculated, in a supercell of 56 atoms whose images lie 9.5 Å apart. There, at one mean-value k-point, away from Γ, VASP relaxed nine defect structures with PBEsol, and then, with r²SCAN, the best at each charge that the defect held. A relaxation stops, often at its first step in the second functional, once it is predicted to gain under 4 meV more in the first or 8 meV in the second, and that gain is counted. One that runs out of steps may have up to 50 meV left. The size correction (after Kumagai and Oba) uses a static permittivity of 8 to 42 by axis."], "caution": "Some of these results are doubtful; see the notes after them.", "values": {"host_band_gap_eV": 3.23, "stable_charges": [1, 0, -1], "transition_levels": [{"charges": "+1/0", "above_valence_band_eV": null, "below_conduction_band_eV": null}, {"charges": "0/-1", "above_valence_band_eV": 0.58, "below_conduction_band_eV": 2.65, "kind": "hole localised at the defect"}], "formation_energy_with_fermi_level_at_valence_band_top_eV": {"+1": null, "0": 1.04, "-1": 1.62}, "formation_energy_with_fermi_level_in_mid_gap_eV": 0.0, "growth_for_these_energies": {"favours_the_defect": "most", "chemical_potentials_from_elements_at_0_K_eV": {"Li": -2.62, "Mg": -4.85}, "in_equilibrium_with": ["the phases into which the crystal would decompose, in its place", "O₂ gas at 1000 K and 1 bar", "solid Bi₂O₃ from the Materials Project", "solid MgO from the Materials Project", "solid LiBiO₂ from the Materials Project"]}, "unpaired_electrons": {"+1": null, "0": 1, "-1": 0}}, "structure": {"cell": {"a": 10.306, "b": 3.365, "c": 6.701, "beta": 115.17}, "sites": [["Bi", "4i", 0.2051, 0, 0.2265], ["Mg", "2c", 0, 0, 0.5], ["O", "4i", 0.1679, 0, 0.8056], ["O", "4i", 0.3779, 0, 0.5502]], "relaxed_in": "r²SCAN", "starting_structure": "a calculated one from the Materials Project"}, "ground_state": {"method": "r²SCAN", "program": "our DFT code", "energy_above_hull_meV_per_atom": 49, "magnetic_order": "none"}, "notes_on_the_results": {"notes": ["Aligned by the mean electrostatic potential, HSE06's valence-band top lies 0.50 eV below r²SCAN's, and its conduction-band bottom 0.21 eV above r²SCAN's, whose gap is 2.53 eV with the supercell's settings. These values leave out spin–orbit coupling, which narrows the ground state's gap by 0.08 eV. Unless it is said below, a deep level stays put while those edges move, so its depth changes by that edge's shift.", "The formation energies and levels are from single points in our DFT code with r²SCAN, at the same k-point, on the structures that VASP relaxed: the perfect cell's and the defect's at charges of +1 and −1, and also as the trapped hole distorts it. The elements' energies are our DFT code's too, as the chemical potentials are. The structures, the spins, the orbitals that decide which states count and the relaxation that follows a capture are VASP's. So are r²SCAN's own gap and band edges above, and the energy by which the perfect crystal traps a carrier, which therefore compares only roughly with the energies here.", "The level (+1/0) isn't settled, since if the localised hole comes out too deep, it comes out too near the valence band. At the level (0/−1) the hole is localised on and around one Bi (one with 5 O neighbours). Its energy is taken from the orbital that it empties, in the distorted cell with that orbital filled, since r²SCAN would spread it out, and moves with the valence-band top from r²SCAN to HSE06. In our tests holes that spread this far over their neighbours came out 0.2 to 0.3 eV too deep in a cell of the usual size.", "At a charge of −1, it has 6 O at 2.02 to 2.38 Å, where Mg had 6 O at 2.04 to 2.21 Å. At a charge of +1, it has 5 O at 1.92 to 2.13 Å, where Mg had 6 O at 2.04 to 2.21 Å (of which 1 O is now 2.84 Å away), and lies 0.5 Å off the site, and two O have formed a bond of 1.53 Å. At a charge of 0 the defect has the localised hole. 26% of its orbital is on one Bi, with 57% in all on five O nearby. The Bi's 5 bonds to O, of 2.16 to 2.59 Å, shorten by between 0.03 and 0.19 Å.", "These energies put the crystal 49 meV per atom above its competing phases of other formulas, so it is taken as level with them, which narrows the chemical potentials' range or fixes them.", "The following capture's numbers are only for information, and aren't settled, since the carrier is loosely trapped, and in GaN such a one's emission came out 0.8 eV too low. At a charge of 0 the defect can capture an electron from the conduction-band bottom, which frees 2.65 eV. The atoms then move, by 3.3 amu^½ Å in mass-weighted distance, and give 0.81 eV to phonons, so the emission peaks at 1.84 eV. Of that relaxation, 0.34 eV is the correction for the cell's size, mostly for the ions' polarisation beyond it. The motion and its forces are only those within the cell. By the forces that set off that motion, the phonons' mean energy is 54 meV, and so the Huang–Rhys factor is 15. That makes the band 0.49 eV wide at half its height in the cold, and 0.56 eV at 300 K. The two states' parabolas cross 1.0 eV up, which is the classical barrier to capture without light. Any error in HSE06's gap passes into these energies.", "By this method a hole also traps itself in the perfect crystal, by 0.36 eV, so no more than the rest of its depth binds it to the defect.", "O₂ is taken as no richer than at 1000 K and 1 bar, and all else is at 0 K. With the Fermi level less than 1.61 eV below the conduction-band bottom its energy is below zero, so it would form until it had pushed the Fermi level back.", "The charge 0 is stable by only 0.26 eV, which is within this method's error, so it may not be stable at all. This Li has no valence electron left to give once the defect's charge is −1, so at +1 the further holes are on the host's atoms. Only the nearest neighbours are listed, so longer bonds may be left out. In such a compound of Bi, HSE06's gap may be too wide as well as too narrow, and the levels' depths err with it. The edges' error also passes into the formation energies of charged states, and of those with a shallow or localised carrier.", "With two or more holes, this defect may have a lower structure than the search found, since two O atoms can then bond, and not every pair was tried. So the values that this is likeliest to change aren't given, and the others are for the structures that were found.", "The remaining notes are on the crystal's structure and ground state.", "The crystal's relaxation began in space group C2/m with 14 atoms in the primitive cell, and ended within 0.03 Å of a smaller cell in that group.", "Another structure of this formula, one built by analogy with a form of MgSb₂O₄, in space group P4_2/mbc, lies 39 meV per atom below the crystal.", "Without spin–orbit coupling, a wide gap in r²SCAN of an oxide of Bi is typically within about 10% of the measured edge of absorption."]}, "run_times": {"this_property": ["Our DFT code, r²SCAN single point, 2 runs (7 atoms): 7 s (108 k-points) and 19 s (450 k-points) on 4 vCPUs.", "Our DFT code, HSE06 single point with band energies (7 atoms, 108 k-points, bands at 3 k-points): 45 s on 16 vCPUs (Intel Xeon).", "Our DFT code, r²SCAN single point with band energies (7 atoms, 225 k-points, bands at 4 k-points): 9 s on 4 vCPUs (Intel Xeon Platinum 8488C).", "Our DFT code, r²SCAN DFPT Γ-point phonons, permittivity and Born charges with their ground state (7 atoms, 108 k-points, further k-points of its own for the field's response): 13 s on 16 vCPUs (AMD EPYC).", "pydefect, finite-size charge corrections, 16 runs: 2 to 6 s each on 4 vCPUs, summing to 49 s.", "Our DFT code, r²SCAN single point, 4 runs (56 atoms, 1 k-point): from 39 s to 42 s (charged cell) on 4 vCPUs (Intel Xeon), summing to 2.7 min.", "Our DFT code, r²SCAN single point with band energies (7 atoms, 225 k-points, bands at 18 k-points): 8 s on 4 vCPUs (Intel Xeon).", "Its runs, timed or not, include those on the perfect crystal, and any on an element, but not those behind its hull of competing phases."]}}